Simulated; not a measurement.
{"formula": "ZnGaON", "space_group": "Pca2_1", "property": "point defect", "of": {"defect": "Si on Ga's site"}, "method": {"name": "r²SCAN supercell at one k-point, searched from several starting structures in PBEsol, corrected for its size, and set against HSE06's band edges", "program": "VASP 6.6.1, with our DFT code for the band edges and the permittivity, and pydefect 0.10.1 for the correction"}, "notes": ["Charges from +1 to −1 were calculated, in a supercell of 64 atoms whose images lie 10.0 Å apart. There, at one mean-value k-point, away from Γ, VASP relaxed ten defect structures with PBEsol, and then, with r²SCAN, the best at each charge that the defect held. A relaxation stops, often at its first step in the second functional, once it is predicted to gain under 4 meV more in the first or 8 meV in the second, and that gain is counted. One that runs out of steps may have up to 50 meV left. The size correction (after Kumagai and Oba) uses a static permittivity of 9.0 to 10.6 by axis.", "The remaining notes are on the crystal's structure and ground state.", "The gap of an oxide of Zn, Cd, In or tetravalent Sn in r²SCAN is often half the real one."], "caution": "Some of these results are doubtful; see the notes after them.", "structure": {"cell": {"a": 5.561, "b": 6.41, "c": 5.206}, "sites": [["Zn", "4a", 0.0792, 0.1336, 0], ["Ga", "4a", 0.0876, 0.6168, 0.0008], ["O", "4a", 0.0735, 0.1325, 0.3904], ["N", "4a", 0.0905, 0.6184, 0.3694]], "relaxed_in": "r²SCAN", "starting_structure": "a calculated one from the Open Quantum Materials Database"}, "values": {"host_band_gap_eV": 2.68, "stable_charges": [1, 0], "further_charges_may_be_stable": true, "transition_levels": [{"charges": "+1/0", "above_valence_band_eV": 2.65, "below_conduction_band_eV": 0.03, "kind": "shallow donor"}], "formation_energy_with_fermi_level_at_valence_band_top_eV": {"+1": -1.73, "0": 0.92}, "formation_energy_with_fermi_level_in_mid_gap_eV": -0.39, "growth_for_these_energies": {"chemical_potentials_from_elements_at_0_K_eV": {"Si": -2.75, "Ga": -0.5}, "in_equilibrium_with": ["elemental Zn", "solid GaN from the Materials Project", "solid ZnO from the Materials Project", "solid ZnGa₂O₄ from the Materials Project", "solid Zn₂SiO₄ from the Materials Project"]}}, "ground_state": {"method": "r²SCAN", "program": "our DFT code", "energy_above_hull_meV_per_atom": 10, "magnetic_order": "none"}, "notes_on_the_results": {"notes": ["Aligned by the mean electrostatic potential, HSE06's valence-band top lies 0.64 eV below r²SCAN's, and its conduction-band bottom 0.32 eV above r²SCAN's, whose gap is 1.72 eV with the supercell's settings. Unless it is said below, a deep level stays put while those edges move, so its depth changes by that edge's shift.", "The level (+1/0) is shallow: no deeper state of its electron was found by a search that began in PBEsol, and a hydrogen-like model with a calculated band mass of 0.2 free-electron masses binds it by roughly 0.029 eV.", "At a charge of +1, it has 1 O at 1.70 Å and 3 N at 1.76 Å, where Ga had 3 N at 1.92 Å and 1 O at 1.93 Å.", "By these energies the crystal can't form from N₂ and O₂ at 1000 K and 1 bar (−1.03 eV for N and −1.10 eV for O), so the growth that needs the least of those gases is taken, whether or not it is the best.", "At a charge of −1 the extra electrons spread widely from each of the search's usual starting structures that settled in PBEsol, whose conduction band lies too low. So four distorted starting structures were relaxed again at a k-point where that band lies 0.93 eV higher. The lowest structure that kept those electrons localised gave no such state back at the usual k-point, with its atoms held. A DX centre isn't ruled out.", "With the Fermi level less than 1.73 eV above the valence-band top its energy is below zero, so it would form until it had pushed the Fermi level back.", "Only the nearest neighbours are listed, so longer bonds may be left out. HSE06 often makes so wide a gap too narrow, by a few tenths of an eV or, in the widest, by over 2 eV, so levels may lie further from one edge or both than is given, and one just inside the true gap may be missed. The edges' error also passes into the formation energies of charged states, and of those with a shallow or localised carrier.", "The remaining notes are on the crystal's structure and ground state.", "The crystal lies 10 meV per atom above another structure of this formula, one from our own calculations in space group P3m1."], "on_the_method": {"known_error": "Twenty donors' levels were 0.15 eV from measured ones on average, but the seven deeper than 0.1 eV were 0.4 off and the worst 1.4; formation energies were 0.5 eV off for Schottky and Frenkel pairs, nearly all in halides, and a like calculation of neutral oxygen vacancies was 0.8 eV off."}}, "run_times": {"this_property": ["Our DFT code, r²SCAN single point (16 atoms, 48 k-points): 11 s on 4 vCPUs (AMD EPYC).", "Our DFT code, HSE06 single point (16 atoms, 54 k-points): 50 s on 16 vCPUs (AMD EPYC).", "Our DFT code, r²SCAN single point with band energies (16 atoms, 108 k-points, bands at 4 k-points): 19 s on 4 vCPUs (AMD EPYC).", "Our DFT code, r²SCAN DFPT Γ-point phonons, permittivity and Born charges with their ground state (16 atoms, 96 k-points, further k-points of its own for the field's response): 70 s on 16 vCPUs (AMD EPYC).", "pydefect, finite-size charge corrections, 10 runs: 2 to 4 s each on 4 vCPUs (AMD EPYC), summing to 28 s.", "Its runs, timed or not, include those on the perfect crystal, and any on an element, but not those behind its hull of competing phases."]}}